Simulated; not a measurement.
{"formula": "Nb3Sn", "space_group": "Pm-3n", "property": "relaxed structure and ground state", "method": {"name": "BEEF-vdW", "program": "VASP 6.6.1", "in_general": "The crystal is relaxed with density functional theory in VASP, a plane-wave PAW code, using BEEF-vdW, a nonlocal van der Waals functional that was trained on molecules, solids and surfaces, with spin. DFT starts from a learned potential's guess (PET-MAD or PET-OMat) where that lies near the starting structure, and from the starting structure too where the guess goes far. A few collinear magnetic orders are tried wherever a moment survives, and the relaxation keeps the starting symmetry unless such an order lowers it. All this is at 0 K, for perfectly ordered crystals, without zero-point energy, spin–orbit coupling or a Hubbard U. VASP gives the energies, forces and stresses, and our own optimiser moves the atoms and the cell, with the stress corrected for the finite cutoff."}, "structure": {"cell": {"a": 5.326}, "sites": [["Nb", "6c", 0.25, 0, 0.5], ["Sn", "2a", 0, 0, 0]], "relaxed_in": "BEEF-vdW", "starting_structure": "a measured one from the Crystallography Open Database", "before_relaxation": {"space_group": "Pm-3n", "cell": {"a": 5.289}, "sites": [["Nb", "6c", 0.25, 0, 0.5], ["Sn", "2a", 0, 0, 0]]}}, "values": {"volume_Å3_per_atom": 18.88, "density_g_per_cm3": 8.74, "formation_energy_eV_per_atom": -0.153, "band_gap_eV": 0.0, "magnetic_order": "none"}, "measured": ["Measured at an unlisted temperature: a = 5.289 Å (Transactions of the Metallurgical Society of AIME 230, 1494, 1964; COD 1523423). The relaxed volume is 2.1% larger."], "notes_on_the_results": {"notes": ["Relaxed Nb₃Sn: space group Pm-3n, 8 atoms in the primitive cell, 18.88 Å³ per atom, 8.74 g/cm³", "Neighbours: Nb has 10 Nb (2 at 2.66 and 8 at 3.26 Å) and 4 Sn at 2.98 Å. Sn has 12 Nb at 2.98 Å [icosahedron].", "Formation energy: −0.153 eV per atom, from bcc Nb (space group Im-3m) and grey Sn (space group Fd-3m).", "Magnetism: no moments. No lower state came from starting with parallel or opposed spins. The first, coarse run had moments, which died in the relaxation.", "Band gap (BEEF-vdW): none, so it is a metal. The density of states at the Fermi level, averaged over about 0.1 eV, is 1.95 per eV per atom."]}, "run_times": {"this_calculation": ["The learned potential PET-MAD, first guess at the structure, which DFT may not use (8 atoms): 15 s on 4 vCPUs (AMD EPYC).", "VASP, BEEF-vdW single point, 6 runs (8 atoms): from 43 s (256 k-points, light settings) to 3.8 min (256 k-points, spin-polarised, light settings) on 16 vCPUs, summing to 11 min.", "VASP, BEEF-vdW single point, 3 runs (16 atoms, 128 k-points, spin-polarised, light settings): 3.6 to 4.8 min each on 32 vCPUs, summing to 13 min.", "The learned potential PET-OMat, finite-difference Hessian to precondition DFT's relaxation, 2 runs (8 atoms): 7 to 10 s each on 4 vCPUs (Intel Xeon).", "VASP, BEEF-vdW relaxation, 2 runs (8 atoms, 128 k-points, spin-polarised, 4 steps): 3.7 to 6.3 min each on 16 vCPUs.", "VASP, BEEF-vdW single point with band energies (8 atoms, 500 k-points, bands at 48 k-points): 4.2 min on 16 vCPUs (AMD EPYC).", "Together these used 14 vCPU-hours."]}}